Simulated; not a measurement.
{"reaction": "Al(iPr)Cl2 → AlHCl2 + propene", "what": "β-Hydride elimination from iPr in dichloro(isopropyl)aluminium, in the gas", "ligands": {"iPr": "isopropyl"}, "about": "Each species is calculated as one uncharged molecule in vacuum, in its lowest form found, whatever its form in a real solid, liquid or vapour. Molecules are chosen to fill series, and some have never been made.", "series": ["β-Hydride elimination from iPr in M(iPr)Cl2, in the gas", "β-Hydride elimination from X in AlCl2X, in the gas", "β-Hydride elimination from iPr in Al(iPr)Z2, in the gas"], "method": {"program": "The DFT code, in Gaussian basis sets, with all electrons and scalar relativity (X2C).", "structures": "Shapes, conformers and spins were searched with the learned potential OrbMol-v2. The lowest few of each spin were then relaxed in PBE0-D3(BJ), which also gave the harmonic vibrations. That used x2c-TZVPPall on C and H, and the energies' basis on other atoms.", "energies": "Single points on those structures, each with a search for lower electronic states, in x2c-TZVPPall (quadruple zeta from K on) with added diffuse functions, and with no counterpoise correction. Open shells are unrestricted, and so is a singlet where that lowers it. Each species has the spin that is lowest in ωB97M-V, which is the main method. ωB97M(2) is a double hybrid.", "CCSD(T)": "On restricted Hartree–Fock orbitals, in x2c-TZVPPall, plus MP2's change on going to x2c-QZVPPall with added diffuse functions. Hf to Hg instead have cc-pwCVTZ-PP and cc-pwCVQZ-PP, with core potentials. The valence is correlated, with any shells just under it, and the rest is frozen. It isn't extrapolated to a complete basis.", "thermal_terms": "An ideal gas at 1 bar, of rigid rotors with PBE0-D3(BJ)'s unscaled harmonic vibrations. The entropy of modes under about 100 cm⁻¹ is damped by Grimme's formula. Only one conformer counts, so entropies and free energies of floppy molecules are rough. All the methods share these terms, and the spin–orbit shift.", "charges_and_bond_orders": "Intrinsic charges and spin populations come from the DFT code's own form of intrinsic atomic orbitals, and bond orders are Wiberg–Mayer indices in similar orbitals.", "spin_orbit_coupling": "Only degenerate radicals' first-order lowering is counted, from their PBE0 orbitals, or for a free atom from the DFT code's built-in PBE atom."}, "check_against_measurements": "This kind of step is unchecked, as the check had no such case. On 16 measured enthalpies of reductive elimination (of H2, CH4, SiH4 or a halogen, mostly from groups 13 and 14), ωB97M-V is off by a mean of 11 kJ/mol (3.7%), and passes the marks that were set beforehand.", "check_of_the_search": "Of 139 random reactions that were searched again, with 2.5 times the effort and other random starts, 0 of 263 species and 2 of 32 saddles came out over 4 kJ/mol lower. The largest fall in a barrier was 41 kJ/mol (13%). The reaction enthalpies moved by a mean of 0.1 kJ/mol (0.04%). That leaves out 1 whose repeat hadn't ended.", "products_less_reactants": {"enthalpy_at_298_K_kJ_per_mol": {"ωB97M-V": 110.0, "PBE0-D3(BJ)": 122.0, "r²SCAN-D4": 113.0, "ωB97M(2)": 110.2, "CCSD(T)": 105.1}, "agreement": "The 5 values agree on its sign. They span 17 kJ/mol, or 15% of ωB97M-V's.", "its_parts_kJ_per_mol": {"ωB97M-V electronic energy": 126.8, "spin–orbit shift": 0.0, "PBE0-D3(BJ) zero-point energy": -17.5, "heating to 298 K": 0.7}, "PBE0-D3(BJ)_entropy_at_298_K_J_per_mol_K": 156, "ωB97M-V_Gibbs_energy_at_1_bar_kJ_per_mol": {"298 K": 64, "500 K": 30, "700 K": -3}, "D3(BJ)_dispersion's_part_of_PBE0's_value_kJ_per_mol": 11.6}, "barrier": {"path": "One step, in the reactant's spin, in which a hydrogen moves from the ligand's β carbon to the centre, through a four-membered ring. No other mechanism was searched, and one may be faster.", "search": "It's the lowest found in 16 tries with the learned potential OrbMol-v2, refined in PBE0-D3(BJ). Only the potential's own saddle, which lies close by, was followed downhill to both sides.", "check_against_measurements": "A check on 9 measured activation energies (of β-hydride elimination from alkyls of B, Al and Ga, and of the decay of SiH4, Si2H6 and GeH4) missed its marks, as only 5 gave a saddle in PBE0. With ωB97M-V added for such saddles, 9 of the same cases give one, and ωB97M-V is off by a mean of 10 kJ/mol (6.3%), and most on Si2H6, whose saddle lies under its products. Its changes between like molecules are 83% off, and too few are clear for a verdict.", "from_the_separate_reactants_to_the_saddle_without_tunnelling": {"enthalpy_at_298_K_kJ_per_mol": {"ωB97M-V": 149.0, "PBE0-D3(BJ)": 140.9, "r²SCAN-D4": 130.4, "ωB97M(2)": 154.3, "CCSD(T)": 152.2}, "agreement": "The 5 values agree on its sign. They span 24 kJ/mol, or 16% of ωB97M-V's.", "its_parts_kJ_per_mol": {"ωB97M-V electronic energy": 162.2, "spin–orbit shift": 0.0, "PBE0-D3(BJ) zero-point energy": -11.3, "heating to 298 K": -1.9}, "PBE0-D3(BJ)_entropy_at_298_K_J_per_mol_K": -14, "ωB97M-V_Gibbs_energy_at_1_bar_kJ_per_mol": {"298 K": 153, "500 K": 155, "700 K": 158}, "D3(BJ)_dispersion's_part_of_PBE0's_value_kJ_per_mol": -1.9}, "saddle_in_PBE0-D3(BJ)": {"imaginary_wavenumber_cm⁻¹": 742, "breaking": [{"bond": "C–H", "length_Å": 1.688, "order": 0.31}, {"bond": "Al–C", "length_Å": 2.087, "order": 0.42}], "forming": [{"bond": "Al–H", "length_Å": 1.66, "order": 0.47}], "moving_hydrogen's_intrinsic_charge_e": -0.14, "centre's_intrinsic_charge_e": 0.95, "atoms_Å": "Al 0.000 0.000 0.000; C -0.846 -0.782 2.797; C -1.302 -0.895 1.364; C -0.879 -1.957 0.545; H 0.159 -1.187 2.928; H -0.819 0.254 3.135; H -1.518 -1.331 3.463; H -2.265 -0.461 1.107; H -0.183 -2.698 0.924; H 0.308 -1.527 -0.576; H -1.492 -2.294 -0.283; Cl -1.048 1.118 -1.437; Cl 1.694 0.768 0.972"}}, "rates": {"method": "Transition-state theory for this one path, with no tunnelling or recrossing. It's capped where the step or its reverse would outrun the collisions of hard spheres 5 Å across. It's the forward rate alone, in the high-pressure limit, so a small molecule at a reactor's pressure can be far slower, and a surface far faster. The rates aren't checked against measurements, and an error of 10 kJ/mol changes one 8-fold at 300 °C. The methods share their entropies, whose error can be tenfold too, and isn't in the spread.", "200 °C": {"log10_of_the_rate_per_s": {"ωB97M-V": -4.1, "PBE0-D3(BJ)": -3.2, "r²SCAN-D4": -2.1, "ωB97M(2)": -4.7, "CCSD(T)": -4.5}, "spread_across_methods_in_powers_of_ten": 2.6, "in_ωB97M-V": {"set_by": "the saddle", "ΔH_kJ_per_mol": 148, "log10_of_the_prefactor_of_exp(−ΔH/RT)_per_s": 12.3}}, "300 °C": {"log10_of_the_rate_per_s": {"ωB97M-V": -1.2, "PBE0-D3(BJ)": -0.4, "r²SCAN-D4": 0.5, "ωB97M(2)": -1.6, "CCSD(T)": -1.4}, "spread_across_methods_in_powers_of_ten": 2.2, "in_ωB97M-V": {"set_by": "the saddle", "ΔH_kJ_per_mol": 148, "log10_of_the_prefactor_of_exp(−ΔH/RT)_per_s": 12.3}}, "400 °C": {"log10_of_the_rate_per_s": {"ωB97M-V": 0.9, "PBE0-D3(BJ)": 1.6, "r²SCAN-D4": 2.4, "ωB97M(2)": 0.5, "CCSD(T)": 0.7}, "spread_across_methods_in_powers_of_ten": 1.9, "in_ωB97M-V": {"set_by": "the saddle", "ΔH_kJ_per_mol": 148, "log10_of_the_prefactor_of_exp(−ΔH/RT)_per_s": 12.4}}}, "species": [{"species": "Al(iPr)Cl2", "name": "dichloro(isopropyl)aluminium", "formula": "C3H7AlCl2", "spin": "singlet", "starts_relaxed": {"by the learned potential": 24, "by DFT, until clearly higher": 1}, "in_PBE0-D3(BJ)": {"bonds_to_the_centre": [{"ligand": "iPr", "count": 1, "distances_Å": {"Al–C": 1.95}, "bond_order": 0.8, "relaxed_force_constant_N_per_m": 224, "ligand's_intrinsic_charge_e": -0.31}, {"ligand": "Cl", "count": 2, "distances_Å": {"Al–Cl": 2.093}, "bond_order": 0.96, "relaxed_force_constant_N_per_m": 254, "ligand's_intrinsic_charge_e": -0.36}], "angles_degrees": {"C–Al–Cl": [121, 122], "Cl–Al–Cl": [117]}, "centre's_charge_e": {"intrinsic": 1.04, "Bader": 2.32}, "dipole_moment_D": 2.22, "highest_filled_level_eV": -7.92, "orbital_gap_eV": 6.88, "zero_point_energy_kJ_per_mol": 252.8, "entropy_at_298_K_J_per_mol_K": 397, "strongest_harmonic_infrared_bands_[cm⁻¹,km/mol]": [[590, 184], [631, 82], [3028, 73], [3091, 49], [3118, 37]], "atoms_Å": "Al 0.000 0.000 0.000; C -0.821 -1.508 2.329; C -1.217 -1.247 0.876; C -1.396 -2.544 0.091; H 0.129 -2.045 2.394; H -0.715 -0.586 2.903; H -1.574 -2.127 2.828; H -2.182 -0.719 0.883; H -0.467 -3.119 0.052; H -1.709 -2.367 -0.940; H -2.149 -3.181 0.565; Cl 0.457 -0.144 -2.037; Cl 0.893 1.574 1.052"}}, {"species": "AlHCl2", "name": "dichlorohydridoaluminium", "formula": "HAlCl2", "spin": "singlet", "starts_relaxed": {"by the learned potential": 16, "by DFT, until clearly higher": 3}, "in_PBE0-D3(BJ)": {"bonds_to_the_centre": [{"ligand": "H", "count": 1, "distances_Å": {"Al–H": 1.561}, "bond_order": 0.88, "relaxed_force_constant_N_per_m": 231, "ligand's_intrinsic_charge_e": -0.23}, {"ligand": "Cl", "count": 2, "distances_Å": {"Al–Cl": 2.081}, "bond_order": 0.97, "relaxed_force_constant_N_per_m": 269, "ligand's_intrinsic_charge_e": -0.36}], "angles_degrees": {"Cl–Al–Cl": [118], "Cl–Al–H": [121]}, "centre's_charge_e": {"intrinsic": 0.96, "Bader": 2.33}, "dipole_moment_D": 1.05, "highest_filled_level_eV": -9.34, "orbital_gap_eV": 7.85, "zero_point_energy_kJ_per_mol": 25.9, "entropy_at_298_K_J_per_mol_K": 289, "strongest_harmonic_infrared_bands_[cm⁻¹,km/mol]": [[450, 102], [481, 42], [583, 36], [655, 290], [2009, 100]], "atoms_Å": "Al 0.000 0.000 0.000; H 0.319 0.929 -1.214; Cl 1.432 -0.376 1.463; Cl -1.868 -0.896 0.199"}}, {"species": "propene", "name": "propene", "formula": "C3H6", "smiles": "C=CC", "spin": "singlet"}], "run_times": ["search over shapes, conformers and spins, with the learned potential OrbMol-v2, 3 runs (4 to 13 atoms): 18 to 37 s each on 4 vCPUs (AMD EPYC).", "PBE0-D3(BJ) relaxations and vibrations, in the DFT code, 3 runs (4 to 13 atoms): 12 to 133 s each on 4 vCPUs (AMD EPYC).", "single points in four functionals, with PBE0's charges and bond orders, in the DFT code, 4 runs (4 to 13 atoms): 25 to 122 s each on 4 vCPUs (AMD EPYC).", "CCSD(T) in a triple-zeta basis, and MP2 in a quadruple-zeta one, in the DFT code, 2 runs (13 atoms): 57 to 64 s each on 16 vCPUs (AMD EPYC).", "CCSD(T) in a triple-zeta basis, and MP2 in a quadruple-zeta one, in the DFT code (4 atoms): 13 s on 4 vCPUs (AMD EPYC).", "CCSD(T) in a triple-zeta basis, and MP2 in a quadruple-zeta one, in the DFT code (9 atoms): 7 s on 8 vCPUs (AMD EPYC).", "search for the saddle point, with the learned potential OrbMol-v2 (13 atoms): 196 s on 4 vCPUs (Intel Xeon).", "PBE0-D3(BJ) saddle search and vibrations, in the DFT code (13 atoms): 169 s on 4 vCPUs (AMD EPYC)."]}